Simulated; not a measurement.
{"formula": "UHICl", "space_group": "R3m", "property": "Bader charges", "method": {"name": "r²SCAN+rVV10, with Bader's analysis of the density", "program": "our DFT code", "known_error": "In our tests on over 100 crystals, our DFT code's and VASP's mean charges of an element differed by 0.01 e in the median, and by about 0.3 e at most, in perchlorates, where our DFT code's match a calculation with all the electrons."}, "notes": ["A Bader charge is not an oxidation state: in a salt it's usually smaller, and in an alloy it also counts how the atoms share the space.", "Our own script averages the atoms' charges, and gives any maximum of the density on a bond between two like atoms of a non-metal or metalloid to those atoms.", "The values leave out spin–orbit coupling.", "The remaining notes are on the crystal's structure and ground state.", "A partly filled 5f shell has several states in r²SCAN, and a calculation can end in one that is up to 0.1 eV per atom above the lowest, with another gap and another ranking of the magnetic orders.", "The ground state's moments on uranium are the spins alone, without the orbital moments that spin–orbit coupling brings. The real moments on uranium, and their order, may be quite different, or they may vanish.", "r²SCAN puts the filled 5f levels of uranium too high and the empty ones too low, so the real gap may be much wider than r²SCAN's, as it was by 1.5 to 2 eV in our tests of three dioxides.", "With spin–orbit coupling a gap in r²SCAN+rVV10 is usually too narrow, so it needn't be nearer the real one than the gap without.", "r²SCAN+rVV10 can choose the wrong magnetic order, or give one to a crystal that really has none."], "structure": {"cell": {"a": 4.012, "c": 21.362}, "sites": [["U", "3a", 0, 0, 0], ["H", "3a", 0, 0, 0.3361], ["I", "3a", 0, 0, 0.7702], ["Cl", "3a", 0, 0, 0.5856]], "relaxed_in": "r²SCAN+rVV10", "starting_structure": "a calculated one from the Alexandria database"}, "values": {"mean_charges_e": {"U": 1.9, "H": -0.6, "I": -0.57, "Cl": -0.72}, "mean_basin_volumes_Å3": {"U": 20.6, "H": 7.6, "I": 40.8, "Cl": 29.9}}, "ground_state": {"method": "r²SCAN+rVV10", "program": "our DFT code", "energy_above_hull_meV_per_atom": 15, "magnetic_order": "antiferromagnetic"}, "run_times": {"this_property": ["Our DFT code, r²SCAN+rVV10 single point with Bader charges (16 atoms, 128 k-points, spin-polarised): 2.9 min on 16 vCPUs (Intel Xeon)."]}}